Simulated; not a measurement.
{"material": "amorphous Ge₆Te₇₇S₁₇", "nominal_atomic_percent": {"Ge": 6.0, "S": 17.0, "Te": 77.0}, "how_its_cells_were_made": "A learned potential (a NEP) cooled 6 melts of about 100 atoms (starting temperature 1200 K) at 0.7 K/ps, under 0.3 GPa, and another, PET-MAD, annealed them. VASP, in r²SCAN+rVV10 without spin, then relaxed each glass's atoms and volume at 0 K. The melts were cooled under a load, which was chosen to bring six trial glasses near their measured densities. So fast a quench leaves more disorder than a real glass has, and the composition may really crystallise or unmix.", "caution": "Some of these results are doubtful; see the notes after them.", "cell": "Number 1 of 6. One cell's values scatter about the glass's.", "atoms_in_the_cell": {"Ge": 6, "S": 17, "Te": 77}, "structure": {"method": "A learned potential's quench, last relaxed in r²SCAN+rVV10 by our DFT code.", "cubic_cell_side_angstrom": 15.101, "positions_angstrom": {"Ge": [[11.88, 1.49, 5.54], [12.47, 14.06, 7.85], [12.9, 2.34, 8.66], [0.09, 5.14, 8.16], [14.62, 8.11, 8.17], [14.26, 11.09, 8.32]], "S": [[13.79, 0.92, 4.54], [11.53, 13.29, 9.72], [12.24, 3.35, 6.79], [14.08, 0.49, 8.14], [0.1, 12.28, 9.84], [10.31, 2.29, 4.13], [1.41, 3.87, 6.95], [1.04, 6.85, 9.27], [4.2, 8.84, 10.58], [0.49, 9.75, 7.04], [13.2, 12.28, 6.72], [14.3, 3.78, 9.71], [9.67, 6.87, 8.39], [13.1, 9.35, 9.22], [10.82, 15.0, 6.68], [12.12, 5.55, 2.55], [13.72, 6.4, 7.02]], "Te": [[9.54, 6.0, 11.85], [10.55, 7.14, 1.65], [7.19, 12.11, 1.2], [2.33, 14.22, 8.45], [5.02, 12.17, 6.79], [11.6, 9.72, 2.21], [0.07, 1.51, 13.3], [5.31, 3.43, 12.36], [2.73, 5.51, 5.65], [14.29, 7.53, 12.11], [5.51, 9.87, 5.18], [9.6, 3.87, 0.4], [12.3, 1.95, 14.27], [1.05, 4.5, 12.51], [3.07, 3.53, 10.7], [5.37, 13.63, 2.77], [6.67, 9.45, 1.91], [5.8, 5.89, 2.07], [5.8, 2.3, 1.04], [4.32, 1.14, 14.09], [5.6, 12.17, 13.46], [13.36, 1.69, 2.24], [12.73, 12.75, 3.22], [9.0, 9.48, 4.04], [4.47, 0.82, 8.21], [6.78, 0.53, 5.49], [2.86, 10.08, 1.66], [11.37, 5.72, 9.78], [6.64, 6.67, 13.87], [8.16, 8.92, 14.58], [11.31, 9.01, 5.81], [1.76, 13.15, 12.85], [9.24, 13.22, 12.43], [5.84, 6.62, 4.73], [2.14, 4.25, 14.98], [10.43, 11.84, 14.58], [0.98, 5.6, 3.43], [10.12, 6.52, 6.06], [12.35, 8.43, 13.75], [6.74, 6.03, 10.08], [12.91, 11.32, 13.46], [11.82, 14.56, 1.37], [3.22, 0.37, 4.25], [8.19, 12.34, 7.31], [8.18, 2.49, 13.57], [4.66, 12.69, 10.78], [12.45, 14.86, 11.33], [2.3, 0.52, 11.57], [8.62, 3.58, 7.07], [9.18, 9.79, 8.07], [2.73, 7.05, 0.66], [8.09, 4.37, 2.66], [7.33, 3.39, 9.53], [0.17, 11.83, 2.34], [14.58, 13.99, 14.28], [6.31, 3.3, 5.53], [4.76, 6.17, 8.05], [4.63, 9.0, 8.08], [3.59, 13.51, 0.51], [4.06, 7.76, 13.39], [12.59, 4.66, 13.74], [3.88, 2.86, 2.98], [7.18, 14.63, 13.65], [2.32, 12.72, 6.03], [14.37, 9.12, 1.49], [1.22, 9.3, 12.94], [8.93, 12.21, 4.53], [7.41, 9.52, 10.34], [9.69, 8.83, 11.8], [1.45, 14.71, 2.16], [11.08, 1.97, 10.47], [2.12, 10.22, 10.5], [8.82, 0.48, 3.54], [14.0, 5.23, 0.96], [2.82, 9.48, 4.32], [6.45, 14.49, 9.75], [14.88, 8.05, 4.0]]}}, "density": {"method": "The volume that VASP's r²SCAN+rVV10 gave after the learned potential's quench.", "known_error": "It was about 4% under the measured density in 32 chalcogenide glasses and films.", "g_per_cm3": 5.21}, "thermal_conductivity": {"method": "Calculated by the harmonic theory of Allen and Feldman, in r²SCAN+rVV10 without spin, by our plane-wave PAW DFT code. That relaxed the cell's atoms again at its volume, to 0.003 eV/Å, and found its force constants by perturbation theory, at 300 eV and Γ. They were interpolated to 4×4×4 wavevectors. The long-ranged forces of the Born charges are left out in this cell, where the filled and empty levels at that k-point, which may be a defect's, lie within 0.5 eV, and the levels there are smeared by 0.05 eV. A mode's diffusivity sums its couplings to the others by the heat flux, and we gave that sum's delta function a Gaussian's standard deviation of 0.28 meV, which is four spacings of the lower half of the modes. The modes have Bose–Einstein statistics, and the structure is frozen at every temperature. Anharmonicity, the long free paths of sound waves, any electrons' heat and a film's interfaces are left out.", "known_error": "It usually reads low, and it failed its check on changes. For about 35 chalcogenide glasses and films at room temperature, it gave a median of about 0.75 of the measured value, and 0.6 to 1.15 for eight in ten. Most bulk selenides read about 0.7, as did Ge₂Sb₂Te₅, the best-measured film, while one laboratory's films and two Te-rich glasses mostly read high. It followed the changes among bulk Ge–Ga–Se glasses, but among like tellurides it did worse than assuming none. Other temperatures are unchecked, and many such glasses soften or crystallise below 600 K.", "cautions": ["Some of these results are doubtful; see the notes after them."], "at_300_k_w_per_m_k": 0.149, "along_x_y_and_z_at_300_k_w_per_m_k": [0.137, 0.163, 0.148], "by_temperature_w_per_m_k": {"100 K": 0.14, "150 K": 0.146, "200 K": 0.148, "250 K": 0.149, "300 K": 0.149, "400 K": 0.15, "500 K": 0.15, "600 K": 0.15}, "notes_on_the_results": {"cautions": ["In this cell, some interpolated modes away from Γ are imaginary, and are left out."]}}, "notes_on_the_results": {"caution": ["Some or all of this glass's cells have partly unmixed, into domains about as wide as a cell. So the values can depend on the cell's size, and needn't be a uniform glass's. "]}, "run_times": ["r²SCAN+rVV10 relaxation, perturbation theory and Allen–Feldman sums in our DFT code (100 atoms): 4,328 s on 16 vCPUs (Intel Xeon)."]}